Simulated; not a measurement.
{"formula": "BaNiO3", "space_group": "P6_3/mmc", "property": "electric field gradients and quadrupole couplings", "method": {"name": "r²SCAN+U (U = 2.4 eV on Ni)", "program": "our DFT code", "known_error": "In our tests on 74 crystals, none a known magnet or with a U, 83 quadrupole couplings lay typically 10% from the measured ones, but small ones can be far off, and in four salts with nearly degenerate d orbitals Fe's Mössbauer splittings were mostly 1.6 to 3 times too large."}, "notes": ["The gradients are for atoms at rest. Vzz is the tensor's principal value of largest size. A coupling is the size of eQVzz/h, for the isotope's tabulated quadrupole moment Q (Stone, IAEA, INDC(NDS)-0833, 2021).", "The gradient at Ni is less sure than the known error says. In our repeats of gradients over 0.3 × 10²¹ V/m² that passed our other checks, our DFT code's and VASP's sizes differed by over a quarter at 17 of 48 sites of Ni and 12 of 44 of Ir, against 4% of all others.", "The remaining notes are on the crystal's structure and ground state.", "In a compound of low-spin Fe, Co or Ni without moments, the gap in r²SCAN+U can be too wide as well as too narrow."], "structure": {"cell": {"a": 5.65, "c": 4.779}, "sites": [["Ba", "2c", "1/3", "2/3", 0.25], ["Ni", "2a", 0, 0, 0], ["O", "6h", 0.8531, 0.7062, 0.25]], "relaxed_in": "r²SCAN+U (U = 2.4 eV on Ni)", "starting_structure": "a measured one from the Crystallography Open Database"}, "values": {"sites": {"Ba": {"Vzz_1e21_V_per_m2": 14.0, "asymmetry": 0.0, "isotope": "137Ba", "quadrupole_coupling_size_MHz": 79.9, "highest_NQR_line_MHz": 40.0}, "Ni": {"Vzz_1e21_V_per_m2": 1.49, "asymmetry": 0.0, "isotope": "61Ni", "quadrupole_coupling_size_MHz": 5.83, "highest_NQR_line_MHz": 2.92}, "O": {"Vzz_1e21_V_per_m2": -13.4, "asymmetry": 0.06, "Vzz_axis": "at right angles to c", "isotope": "17O", "quadrupole_coupling_size_MHz": 8.3, "highest_NQR_line_MHz": 2.49}}}, "ground_state": {"method": "r²SCAN+U", "program": "our DFT code", "energy_above_hull_meV_per_atom": 0, "magnetic_order": "none"}, "notes_on_the_results": {"notes": ["By Löwdin's projections, O's p orbital along the axis of Vzz holds 1.84 electrons, and the two across it 1.53 each on average. These counts move charge from anions to cations, so they compare only between sites with like neighbours, and to about 0.03 electron. They can explain a change of tens of percent in a gradient, but no smaller one."]}, "run_times": {"this_property": ["Our DFT code, r²SCAN+U single point with electric field gradients (10 atoms, 392 k-points): 6 s on 4 vCPUs (AMD EPYC).", "Our DFT code, r²SCAN+U single point (10 atoms, 392 k-points): 7 s on 4 vCPUs (AMD EPYC).", "Together these used 52 vCPU-seconds."]}}